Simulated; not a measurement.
{"formula": "Mg3Al14O24", "space_group": "Cm", "property": "doping limits", "method": {"name": "r²SCAN supercells of the charged native defects, at one k-point, corrected for their size, and set against HSE06's band edges", "program": "VASP 6.6.1, with our DFT code for the band edges and the permittivity, and pydefect 0.10.1 for the correction", "known_error": "Where two crystals' limits differed by 0.75 eV or more, the one with the lower value had reached the higher measured carrier density in 26 of 26 p-type pairs, mostly against three oxides, and 36 of 47 n-type ones, and in wide gaps the limits can be too hopeful by 0.7 eV or more."}, "notes": ["The limits are from vacancies of Mg, Al and O; interstitial Mg, Al and O; the antisites O on Mg, O on Al, Mg on O, Al on O, Al on Mg and Mg on Al. Of the sites of Al and O, only three each were calculated. Net charges are in brackets, with any spin. With its electrons paired, each is taken at its usual charges, or, if it has none, at growing charges of both signs, up to one that is too great for it, and beyond 4 only as far as its ions' full charges lead. Unpaired electrons are tried where one of those states has a level for them. A listed state needn't be the defect's stable one anywhere in the gap, and at a high charge may include carriers that the host traps beside it. The supercell has 82 atoms, and its images lie 9.7 Å apart. There, at one mean-value k-point, away from Γ, VASP relaxed 162 defect structures with PBEsol, and then, with r²SCAN, each defect's best at each charge that it held. A relaxation stops, often at its first step in the second functional, once it is predicted to gain under 4 meV more in the first or 8 meV in the second, and that gain is counted. One that runs out of steps may have up to 50 meV left. The size correction (after Kumagai and Oba) uses a static permittivity of 8.1 to 8.6 by axis.", "A limit is the Fermi level at which the first of these native defects costs nothing, and says nothing of whether a dopant dissolves or is shallow.", "The remaining notes are on the crystal's structure and ground state.", "The gap in r²SCAN is typically 20 to 30% too narrow, by our tests."], "caution": "Some of these results are doubtful; see the notes after them.", "structure": {"cell": {"a": 18.573, "b": 5.679, "c": 8.019, "beta": 114.62}, "sites": [["Mg", "2a", 0, 0, 0], ["Mg", "2a", 0.1724, 0, 0.4174], ["Mg", "2a", 0.5067, 0, 0.755], ["Al", "2a", 0.0913, 0, 0.7106], ["Al", "2a", 0.3333, 0, 0.3383], ["Al", "2a", 0.4166, 0, 0.0467], ["Al", "2a", 0.588, 0, 0.2076], ["Al", "2a", 0.668, 0, 0.672], ["Al", "2a", 0.752, 0, 0.3736], ["Al", "2a", 0.8396, 0, 0.0851], ["Al", "2a", 0.9195, 0, 0.5448], ["Al", "4b", 0.004, 0.2481, 0.3804], ["Al", "4b", 0.1732, 0.2453, 0.0374], ["Al", "4b", 0.3337, 0.242, 0.7231], ["O", "2a", 0.0773, 0, 0.462], ["O", "2a", 0.0963, 0, 0.953], ["O", "2a", 0.2467, 0, 0.1356], ["O", "2a", 0.2669, 0, 0.6333], ["O", "2a", 0.4134, 0, 0.8079], ["O", "2a", 0.4235, 0, 0.2989], ["O", "2a", 0.5816, 0, 0.4526], ["O", "2a", 0.5979, 0, 0.9872], ["O", "2a", 0.7517, 0, 0.1263], ["O", "2a", 0.7557, 0, 0.6238], ["O", "2a", 0.9064, 0, 0.7604], ["O", "2a", 0.9242, 0, 0.3048], ["O", "4b", 0.0005, 0.2216, 0.608], ["O", "4b", 0.0052, 0.2798, 0.151], ["O", "4b", 0.1614, 0.2519, 0.7937], ["O", "4b", 0.1711, 0.2807, 0.279], ["O", "4b", 0.3358, 0.2706, 0.4615], ["O", "4b", 0.3471, 0.2528, 0.9654]], "relaxed_in": "r²SCAN", "starting_structure": "a calculated one from the Materials Project"}, "values": {"host_band_gap_eV": 6.43, "p_type_limit_above_valence_band_eV": 2.46, "n_type_limit_below_conduction_band_eV": 1.39, "growth_for_these_limits": "the best for each doping", "are_only_lower_bounds": true}, "ground_state": {"method": "r²SCAN", "program": "our DFT code", "energy_above_hull_meV_per_atom": 21, "magnetic_order": "none"}, "notes_on_the_results": {"notes": ["Aligned by the mean electrostatic potential, HSE06's valence-band top lies 0.92 eV below r²SCAN's, and its conduction-band bottom 0.12 eV above r²SCAN's, whose gap is 5.40 eV with the supercell's settings. The chemical potentials are bounded by the crystal's competing phases, calculated in our DFT code with r²SCAN at 0 K, and by O₂ at 1000 K and 1 bar, with free energies from CODATA and the NIST-JANAF tables. Any lower form of its own formula is ignored. These energies put the crystal 21 meV per atom above its competing phases of other formulas, which is within the functional's error, so it is taken as level with them, which narrows the chemical potentials' range or fixes them.", "p-type limit: 2.46 eV, counted from the valence-band top into the gap. With the Fermi level there, Al on Mg (+) costs nothing. This is with chemical potentials, counted from the elements at 0 K, of −5.14 eV for Mg, −6.62 eV for Al and −1.10 eV for O, in equilibrium with O₂ gas at 1000 K and 1 bar, solid Al₂O₃ from the Materials Project and solid MgAl₂O₄ from the Materials Project.", "In that growth, with the Fermi level at the valence-band top, the formation energies, in the order in which the donors would pin it, are −2.46 eV for Al on Mg (+), −4.30 eV for interstitial Mg (2+), −5.23 eV for interstitial Al (3+), −2.07 eV for Mg on O (4+), −0.90 eV for the O vacancy (2+), −1.62 eV for Al on O (5+), −0.56 eV for Mg on O (3+, spin 1/2), −0.71 eV for Al on O (4+, spin 1/2), 0.80 eV for Al on O (3+), 0.81 eV for interstitial Al (2+, spin 1/2), 1.74 eV for Mg on O (2+), 2.00 eV for the O vacancy (+, spin 1/2), 4.24 eV for O on Mg (2+), 6.11 eV for Al on O (2+, spin 1/2), 4.35 eV for O on Mg (+, spin 1/2), 5.63 eV for O on Al (+), 7.59 eV for Mg on O (+, spin 1/2) and 11.70 eV for Al on O (+). For a lower form of Al on O (5+) there is only a rough estimate from PBEsol, by which it would pin the Fermi level later. Al on Mg (+) has 4 O at 1.75 to 1.82 Å, where Mg had 4 O at 1.88 to 1.94 Å.", "n-type limit: 1.39 eV, counted from the conduction-band bottom into the gap. With the Fermi level there, Mg on Al (−) costs nothing. This is with chemical potentials, counted from the elements at 0 K, of −0.73 eV for Mg, 0.00 eV for Al and −5.51 eV for O, in equilibrium with elemental Al, solid Al₂O₃ from the Materials Project and solid MgAl₂O₄ from the Materials Project.", "In that growth, with the Fermi level at the conduction-band bottom, the formation energies, in the order in which the acceptors would pin it, are −1.39 eV for Mg on Al (−), −1.31 eV for the Mg vacancy (2−), −1.69 eV for the Al vacancy (3−), 1.70 eV for O on Mg (4−), 2.69 eV for O on Al (5−), 2.16 eV for interstitial O (2−), 2.27 eV for the Al vacancy (2−, spin 1/2), 4.93 eV for O on Al (4−, spin 1/2), 6.32 eV for Mg on O (5−, spin 1/2), 5.36 eV for Mg on O (4−), 4.26 eV for O on Mg (3−, spin 1/2), 5.37 eV for Mg on O (3−, spin 1/2), 6.08 eV for O on Al (3−), 7.17 eV for Al on O (3−), 4.80 eV for Mg on O (2−), 6.01 eV for Al on O (2−, spin 1/2), 7.12 eV for O on Mg (2−), 9.01 eV for O on Al (2−, spin 1/2), 4.84 eV for Mg on O (−, spin 1/2), 5.07 eV for interstitial O (−, spin 1/2), 6.17 eV for Al on O (−), 10.76 eV for O on Mg (−, spin 1/2) and 12.86 eV for O on Al (−). Where a defect costs more at a greater charge, by these energies it never takes that charge with the Fermi level in the gap. Mg on Al (−) has 6 O at 1.98 to 2.07 Å, where Al had 6 O at 1.86 to 1.97 Å.", "HSE06 often falls short in a gap this wide. DD-RSH-CAM, a hybrid whose exact exchange follows the crystal's screening in r²SCAN, puts the band edges 8.6 eV apart, by our DFT code and without spin–orbit coupling. In oxides that is often 0.5 eV or more too wide. With its edges in place of HSE06's, the same defects would give a p-type limit of 4.05 eV and an n-type limit of 1.94 eV. That can't be trusted across so large a difference, but the limits from HSE06 are probably too hopeful.", "O on Mg (4+), O on Mg (3+), O on Al (3+) and O on Al (2+) are left out, since each doesn't hold that charge here, and takes electrons from the valence band or from distant atoms. Whether a defect holds a charge was tested only in PBEsol or r²SCAN, so a state that is left out might be held with the Fermi level between r²SCAN's band edge and HSE06's. A hole or an electron in a wide orbital that is made of a band's own states is taken to move with that band's edge from r²SCAN to HSE06. The formation energies above include that change, which is 0.12 eV for interstitial Al (2+, spin 1/2)."]}, "run_times": {"this_property": ["Our DFT code, r²SCAN single point (41 atoms, 24 k-points): 41 s on 4 vCPUs (Intel Xeon).", "Our DFT code, HSE06 single point (41 atoms, 16 k-points): 83 s on 16 vCPUs (AMD EPYC).", "Our DFT code, r²SCAN single point with band energies (41 atoms, 48 k-points, bands at 4 k-points): 14 s on 16 vCPUs (AMD EPYC).", "Our DFT code, r²SCAN DFPT Γ-point phonons, permittivity and Born charges with their ground state (41 atoms, 24 k-points, further k-points of its own for the field's response): 1.9 min on 16 vCPUs (AMD EPYC).", "pydefect, finite-size charge corrections, 204 runs: 1 to 3 s each on 4 vCPUs, summing to 7.1 min.", "Our DFT code, r²SCAN DFPT permittivity and Born charges with their ground state (41 atoms, 24 k-points, further k-points of its own for the field's response): 80 s on 4 vCPUs (Intel Xeon 6975P-C).", "Our DFT code, RPA@r²SCAN dielectric matrix at one q-point with its ground state (41 atoms, 3 k-points, 1,604 empty bands, 150 eV screening cutoff): 74 s on 16 vCPUs (AMD EPYC).", "Our DFT code, DD-RSH-CAM single point (41 atoms, 16 k-points): 69 s on 16 vCPUs (AMD EPYC).", "Its runs, timed or not, include those on the perfect crystal, and any on an element, but not those behind its hull of competing phases."]}}